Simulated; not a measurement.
{"formula": "CaTaO2N", "space_group": "Pmc2_1", "property": "relaxed structure and formation energy", "method": {"name": "r²SCAN", "program": "dft", "known_error": "On oxides and halides in our tests, it missed measured formation enthalpies by 0.07 eV per atom and volumes by 1% on average. Its competing phases and elements may have used one too. Put on one zero, their energies agreed within 0.13 meV per atom in nine of ten, but about one magnetic run in fifty ended in another state."}, "notes": ["A learned potential took the relaxation's first steps, and DFT finished it. No distortion of lower symmetry was looked for, except any that an order of spins or orbitals brings, so the crystal may be unstable against one.", "The values with spin–orbit coupling rest on a further run, with no atom moved. All the others leave it out.", "The hull is built from a list of measured and predicted phases of these elements, in the same method. Most of those were relaxed by a learned potential and then loosely by DFT, which in a few left the potential's cell as it was.", "In our tests the cohesive energies of 22 transition metals missed by 0.4 eV per atom on average, and a compound carries its elements' errors in proportion.", "A label such as Ca1 counts that element's sites, in the structure's order.", "The formation energy is relative to fcc Ca, bcc Ta, O₂ molecules and N₂ molecules.", "The relaxed crystal is itself among the listed phases, one from the Materials Project.", "The gap in r²SCAN is typically 20 to 30% too narrow, by our tests."], "caution": "Some of these results are doubtful; see the notes after them.", "values": {"formation_energy_eV_per_atom": -2.671, "energy_above_hull_meV_per_atom": 1, "cohesive_energy_eV_per_atom": 6.77, "band_gap_eV": 2.01, "gap_is_direct": false, "least_direct_gap_eV": 2.06, "density_g_per_cm3": 7.23, "volume_Å3_per_atom": 12.27, "magnetic_order": "none", "formation_energy_with_spin_orbit_eV_per_atom": -2.668, "band_gap_with_spin_orbit_eV": 1.96, "least_direct_gap_with_spin_orbit_eV": 2.01, "dimensions_of_bonding": 3, "is_polar": true, "nearest_neighbours_Å": {"Ta–N": 1.91, "Ta–O": 2.01, "Ca–O": 2.32}, "neighbours": {"Ca1": "8 O (6 at 2.34 to 2.66 and 2 at 3.15 Å) and 2 N at 2.83 Å [2 more N at 3.36 Å]", "Ca2": "4 O (1 at 2.32, 1 at 2.45 and 2 at 2.75 Å) and 4 N (2 at 2.48 and 2 at 2.59 Å) [2 more O at 3.31 to 3.34 Å]", "Ta": "2 N at 1.91 and 2.02 Å and 4 O (1 at 2.01, 2 at 2.03 and 1 at 2.21 Å) [TaN₂O₄ octahedron, angles 84 to 97°]", "O1": "2 Ta at 2.01 Å (159° apart) and 4 Ca (1 at 2.44, 1 at 2.62 and 2 at 3.15 Å)", "O2": "2 Ta at 2.03 Å (141° apart) and 2 Ca at 2.32 and 2.45 Å", "O3": "2 Ta at 2.03 and 2.21 Å and 3 Ca (1 at 2.34, 1 at 2.66 and 1 at 2.75 Å)", "N": "2 Ta at 1.91 and 2.02 Å (157° apart) and 3 Ca (1 at 2.48, 1 at 2.59 and 1 at 2.83 Å)"}, "shortest_distances_of_other_pairs_Å": {"Ca–Ta": 3.25, "Ta–Ta": 3.83, "Ca–Ca": 3.86}, "lowest_mixture_of_other_formulas": [{"formula": "Ca4Ta2O9", "space_group": "P2_1/c", "share_of_atoms": 0.667, "formation_energy_eV_per_atom": -3.342, "structure_is_from": "the Materials Project"}, {"formula": "Ta3N5", "space_group": "Cmcm", "share_of_atoms": 0.178, "formation_energy_eV_per_atom": -1.274, "structure_is_from": "the Materials Project"}, {"formula": "CaTa2N4", "space_group": "Cmcm", "share_of_atoms": 0.156, "formation_energy_eV_per_atom": -1.394, "structure_is_from": "OQMD"}], "energy_above_that_mixture_meV_per_atom": 1}, "measured": ["Measured on CaTaO2N (perovskite, Pnma): band gap 2.4 eV.", "Measured on CaTaO2N (alloy, Pnma): band gap 2.6 eV.", "Measured on CaTaO2N (alloy, Pnma): band gap 2.48 eV (diffuse reflectance).", "Measured on CaTaO2N (orthorhombic perovskite, Pnma): band gap 2.4 eV (powder, diffuse reflectance).", "Measured on CaTaO2N (Pnma): optical gap 2.4 eV (powder, diffuse reflectance onset)."], "structure": {"cell": {"a": 7.788, "b": 5.559, "c": 5.667}, "sites": [["Ca", "2a", 0, 0.2352, 0], ["Ca", "2b", 0.5, 0.2565, 0.0825], ["Ta", "4c", 0.2543, 0.2645, 0.5469], ["O", "2a", 0, 0.329, 0.5475], ["O", "2b", 0.5, 0.1531, 0.5026], ["O", "4c", 0.2034, 0.0378, 0.2348], ["N", "4c", 0.2953, 0.4643, 0.8154]], "relaxed_in": "r²SCAN", "before_relaxation": {"source": "a calculated one from the Materials Project", "space_group": "Pmc2_1", "cell": {"a": 7.858, "b": 5.597, "c": 5.715}, "sites": [["Ca", "2a", 0, 0.2321, 0], ["Ca", "2b", 0.5, 0.2577, 0.0868], ["Ta", "4c", 0.2541, 0.2654, 0.5494], ["O", "2a", 0, 0.332, 0.5555], ["O", "2b", 0.5, 0.1533, 0.5084], ["O", "4c", 0.202, 0.0376, 0.2414], ["N", "4c", 0.296, 0.4643, 0.8212]]}}, "notes_on_the_results": {"notes": ["Through its 8 O and 2 N, Ca1 shares faces with 2 Ca and 4 Ta, edges with 4 Ca and 4 Ta, and corners with 8 Ca. Through its 4 O and 4 N, Ca2 shares faces with 2 Ta, edges with 4 Ca and 4 Ta, and corners with 6 Ca and 2 Ta. Through its 4 O and 2 N, Ta shares faces with 3 Ca, edges with 4 Ca, and corners with 1 Ca and 6 Ta (Ta–O/N–Ta 141 to 159°).", "Learned potentials relaxed some other structures of this formula and put them higher, and DFT didn't calculate them, so one may still be lower. The nearest is in space group P2_1/c, and is estimated to lie about 50 meV per atom higher.", "No moments survive from a start with parallel spins.", "The band gap is indirect, from the zone-boundary point k = (0.5, 0, 0) to Γ. The least direct gap lies at Γ. Here k is in the reciprocal axes of the conventional cell."]}, "run_times": {"relaxation_and_ground_state": ["The learned potential PET-MAD, first guess at the structure, which DFT may not use (20 atoms): 10 s on 4 vCPUs (AMD EPYC).", "r²SCAN single point, 3 runs (20 atoms): from 7 s (24 k-points) to 37 s (36 k-points, spin-polarised) on 4 vCPUs (AMD EPYC), summing to 80 s.", "r²SCAN relaxation (20 atoms, 36 k-points, 7 steps): 21 s on 4 vCPUs (AMD EPYC).", "r²SCAN single point with band energies (20 atoms, 36 k-points, bands at 71 k-points): 18 s on 16 vCPUs (AMD EPYC).", "r²SCAN single point with band energies, 2 runs (20 atoms, 36 k-points): 12 s (bands at 6 k-points) and 23 s (bands at 33 k-points) on 4 vCPUs (AMD EPYC).", "r²SCAN+SOC single point with band energies (20 atoms, 24 k-points, bands at 15 k-points): 27 s on 16 vCPUs (AMD EPYC).", "Together these used 22 vCPU-minutes."]}}